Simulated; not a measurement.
{"formula": "Bi3(TeO6)(BO3)", "space_group": "P6_3", "property": "relaxed structure and ground state", "method": {"name": "BEEF-vdW", "program": "VASP 6.6.1", "in_general": "The crystal is relaxed with density functional theory in VASP, a plane-wave PAW code, using BEEF-vdW, a nonlocal van der Waals functional that was trained on molecules, solids and surfaces, with spin. DFT starts from a learned potential's guess (PET-MAD or PET-OMat) where that lies near the starting structure, and from the starting structure too where the guess goes far. A few collinear magnetic orders are tried wherever a moment survives, and the relaxation keeps the starting symmetry unless such an order lowers it. All this is at 0 K, for perfectly ordered crystals, without zero-point energy, spin–orbit coupling or a Hubbard U. VASP gives the energies, forces and stresses, and our own optimiser moves the atoms and the cell, with the stress corrected for the finite cutoff.", "caveats": ["Spin–orbit coupling, which is left out, may narrow this gap. In our tests on 266 insulators with bismuth, pooled over methods from PBE and r²SCAN to hybrids and G₀W₀, it took 0.45 eV off the gap in the median, and up to 1.7."]}, "structure": {"cell": {"a": 8.994, "c": 5.904}, "sites": [["Bi", "6c", 0.0453, 0.3449, 0], ["B", "2a", 0, 0, 0.189], ["Te", "2b", "1/3", "2/3", 0.5255], ["O", "6c", 0.0804, 0.1775, 0.6843], ["O", "6c", 0.1272, 0.5855, 0.7163], ["O", "6c", 0.2155, 0.7537, 0.3355]], "relaxed_in": "BEEF-vdW", "starting_structure": "a measured one from the Crystallography Open Database", "before_relaxation": {"space_group": "P6_3", "cell": {"a": 8.751, "c": 5.898}, "sites": [["Bi", "6c", 0.0479, 0.3462, 0], ["B", "2a", 0, 0, 0.1819], ["Te", "2b", "1/3", "2/3", 0.5256], ["O", "6c", 0.0804, 0.1813, 0.6736], ["O", "6c", 0.126, 0.5853, 0.7111], ["O", "6c", 0.2135, 0.7536, 0.339]]}}, "values": {"volume_Å3_per_atom": 14.77, "density_g_per_cm3": 7.3, "formation_energy_eV_per_atom": -1.457, "band_gap_eV": 2.77, "least_direct_gap_eV": 2.91, "magnetic_order": "none"}, "measured": ["Measured at an unlisted temperature: a = 8.751 Å and c = 5.898 Å (Xia et al., Journal of the American Chemical Society, 2016; COD 4125285). The relaxed volume is 5.7% larger. In the measured cell, the relaxed fractional coordinates put every atom within 0.06 Å of its measured place."], "notes_on_the_results": {"notes": ["Relaxed Bi₃(TeO₆)(BO₃): space group P6_3, 28 atoms in the primitive cell, 14.77 Å³ per atom, 7.30 g/cm³", "Neighbours: Bi has 6 O at 2.27 to 2.54 Å. B has 3 O at 1.38 Å. Te has 6 O (3 at 1.96 and 3 at 1.97 Å) [TeO₆ octahedron, angles 83 to 97°]. O1 has 1 B at 1.38 Å and 2 Bi at 2.33 and 2.51 Å. O2 has 1 Te at 1.97 Å and 2 Bi at 2.32 and 2.54 Å. O3 has 1 Te at 1.96 Å and 2 Bi at 2.27 and 2.53 Å.", "Formation energy: −1.457 eV per atom, from rhombohedral Bi (space group R-3m), α-rhombohedral B (space group R-3m), trigonal Te (space group P3_121) and O₂ molecules.", "Magnetism: no moments survive from a start with parallel spins.", "Band gap (BEEF-vdW): 2.77 eV, indirect, from a point near k = (0, 0, 0.17) to a point near k = (0, 0, 0.38). At their nearest, the two edges' k-points lie 0.23 Å⁻¹ apart. The least direct gap is 2.91 eV, at a point near k = (0, 0, 0.29). Spin–orbit coupling, which is left out, may narrow this gap. In our tests on 266 insulators with bismuth, pooled over methods from PBE and r²SCAN to hybrids and G₀W₀, it took 0.45 eV off the gap in the median, and up to 1.7. Here k is in the reciprocal axes of the conventional cell."]}, "run_times": {"this_calculation": ["VASP, BEEF-vdW single point, 2 runs (28 atoms): 92 s (12 k-points, spin-polarised, light settings) and 2.1 min (80 k-points) on 32 vCPUs.", "The learned potential PET-OMat, finite-difference Hessian to precondition DFT's relaxation (28 atoms): 18 s on 4 vCPUs (AMD EPYC).", "VASP, BEEF-vdW relaxation (28 atoms, 12 k-points, 4 steps): 3.6 min on 32 vCPUs (AMD EPYC).", "VASP, BEEF-vdW single point with band energies (28 atoms, 36 k-points, bands at 77 k-points): 6.0 min on 32 vCPUs (Intel Xeon).", "Together these used 7.1 vCPU-hours."]}}